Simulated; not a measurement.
{"material": "amorphous Ba₀.₇La₀.₃O₁.₁₅ on GaN", "family": "amorphous insulators on GaN and silicon carbide", "design": {"channel": "GaN", "host": "Ba", "guest": "La", "share": 0.3, "nitrogen": 0}, "what": "band alignment of amorphous Ba₀.₇La₀.₃O₁.₁₅ on GaN(0001)", "method": "The line-up is the mean of 10 stacks in r²SCAN, and the insulator's edges are the median of 6 vibrating cells in dielectric-dependent PBE0. All were quenched with the learned potential PET-MAD. The channel's edges are HSE06's, with spin–orbit coupling. The code is our DFT code, but for the channel's lattice and spin–orbit shift and the permittivity, which are VASP's. The interfaces are abrupt, with no interlayer. A stack has a gap if r²SCAN gives it over 0.3 eV at its one k-point. The others are averaged in, and the barriers are unsound if they are the majority. The optical permittivity is from r²SCAN in VASP.", "check_against_measurements": {"summary": "Barriers for holes were compared with 18 photoemission values from three groups, mostly of simple oxides on GaN. A change of insulator within one group's values was 0.63 eV off, against 1.03 eV for predicting no change, but among the metal oxides alone it was hardly better than predicting no change. Barriers for electrons failed the same check (1.6 eV off, no better than no change), and oxynitrides, the interface's own dipole and the other properties are unchecked.", "properties": {"barrier for holes": {"bar": "missed, with an error in a change of 0.63 eV, where 0.5 was allowed and predicting no change gives 1.03", "least_change_taken_as_resolved": "0.65 eV"}}, "failed": {"barrier for electrons": "an error in a change of 1.63 eV, against a bar of 0.50 and 1.60 for predicting no change"}}, "known_limit": "Against 12 measured cases on GaN and SiC, ten of this method's conduction edges were within about 0.8 eV, as often high as low. MgO's was about 3 eV too low, and that of an oxide of Al and Ti 1.5 eV too high. So a change in the barrier for electrons between insulators was no better than predicting none.", "caveats": ["By our own rule, a cell is partly crystallised if its cations' strongest Bragg peak is over half a perfect crystal's. Glassy ones have 0.15 to 0.4 of it, and some lie between.", "The hybrid's gaps of these glasses can miss those of real films by about 2 eV either way. Silica's is 9.9 eV against a measured 8.9 (Afanas'ev and Stesmans, 2000), and MgO's barriers on GaN are 2.3 eV for holes and 0.1 for electrons, against a measured 1.2 and 2.8 (Supardan and colleagues, 2019)."], "percent_of_stacks_with_a_gap": 100.0, "channel_gap_ev": 3.154, "values": {"electron_barrier_ev": 1.228, "hole_barrier_ev": -0.196, "insulator_gap_ev": 4.186, "density_g_cm3": 5.262, "optical_permittivity": 3.659}, "standard_errors_of_sampling": {"electron_barrier_ev": 0.134, "hole_barrier_ev": 0.085, "insulator_gap_ev": 0.126, "density_g_cm3": 0.056, "optical_permittivity": 0.037}, "partly_crystallised_but_counted_with_the_rest": {"stacks": "1 of 10", "cells_of_the_glass": "0 of 6"}, "definitions": "The barrier for holes is the channel's valence edge less the insulator's, and that for electrons is the insulator's conduction edge less the channel's. By our own rule, the glass's valence edge passes over one filled level for every 20 anions, which in oxides usually puts it 0.2 to 0.7 eV under the highest, and with nitrogen can put it further. Its conduction edge passes over up to as many empty levels that are spread over fewer than ten atoms.", "run_times": ["r²SCAN and HSE06 on the channel's crystal in our DFT code (4 atoms): 11 s on 16 vCPUs (Intel Xeon).", "melt, quench and vibrations of the glass with PET-MAD, 6 runs (86 atoms): 1,152 to 1,899 s each on 4 vCPUs (AMD EPYC).", "r²SCAN relaxation of the glass in our DFT code, 6 runs (86 atoms): 140 to 1,143 s each on 16 vCPUs (AMD EPYC, Intel Xeon).", "levels of the glass in our DFT code, once with HSE06 and twice with dielectric-dependent PBE0, 6 runs (86 atoms): 268 to 925 s each on 16 vCPUs (AMD EPYC, Intel Xeon).", "melt and quench of the insulator on the channel with PET-MAD, 10 runs (276 atoms): 622 to 3,044 s each on 16 vCPUs (AMD EPYC, Intel Xeon).", "r²SCAN relaxation of the stack in our DFT code, 10 runs (366 atoms): 561 to 1,652 s each on 16 vCPUs (AMD EPYC, Intel Xeon)."]}